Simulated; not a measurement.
{"formula": "K3FeS3", "space_group": "P2_1/c", "property": "effective masses", "method": {"name": "r²SCAN+rVV10 without spin–orbit coupling or phonons, as the bare bands' conductivity masses, averaged over each edge's carriers at 300 K", "program": "The DFT code and BoltzTraP2 26.3.1", "known_error": "We have no test on magnets or on bands as narrow as its electrons' and holes', whose masses depend strongly on the functional, and whose real carriers often hop as small polarons."}, "notes": ["A carrier's mass is the harmonic mean over directions.", "The distance to the next band is the least at one k-point, among the states within 0.1 eV of the edge.", "The moments are held in their order, which a real crystal may have lost at 300 K. Another order, even of nearly the same energy, can halve or double a heavy mass.", "Values are capped at 50 mₑ. A heavier mass is only rough, and the interpolation's noise can make it far too light.", "The remaining notes are on the crystal's structure and ground state.", "Without a U, the gap in r²SCAN+rVV10 of a compound with moments on an open d shell can be several times too narrow.", "r²SCAN+rVV10 can choose the wrong magnetic order, or give one to a crystal that really has none."], "caution": "Some of these results are doubtful; see the notes after them.", "structure": {"cell": {"a": 7.672, "b": 12.327, "c": 9.96, "beta": 127.49}, "sites": [["K", "4e", 0.1132, 0.133, 0.479], ["K", "4e", 0.1463, 0.0763, 0.8925], ["K", "4e", 0.3747, 0.6871, 0.5793], ["Fe", "4e", 0.4385, 0.0565, 0.3465], ["S", "4e", 0.1447, 0.1671, 0.1891], ["S", "4e", 0.352, 0.6132, 0.8776], ["S", "4e", 0.374, 0.5496, 0.2589]], "relaxed_in": "r²SCAN+rVV10", "starting_structure": "a calculated one from the Materials Project"}, "values": {"electron_mass_mₑ": "over 50", "electron_masses_by_direction_mₑ": {"at 16° from a": 40, "at 16° from the normal to the ab plane": "over 50", "along b": "over 50"}, "electron_density_of_states_mass_mₑ": 16, "effective_density_of_conduction_states_at_300_K_per_cm3": 1.6e+21, "distance_to_the_next_conduction_band_of_its_spin_eV": 0.0, "hole_mass_mₑ": 20, "hole_masses_by_direction_mₑ": {"at 5° from the normal to the bc plane": 13, "along b": 19, "at 5° from c": 47}, "hole_density_of_states_mass_mₑ": 14, "effective_density_of_valence_states_at_300_K_per_cm3": 1.3e+21, "distance_to_the_next_valence_band_of_its_spin_eV": 0.0}, "ground_state": {"method": "r²SCAN+rVV10", "program": "dft", "energy_above_hull_meV_per_atom": 0, "magnetic_order": "antiferromagnetic"}, "notes_on_the_results": {"notes": ["Electrons: 40.4 mₑ at 16° from a, 55 at 16° from the normal to the ab plane and 85 along b, with a harmonic mean of 55. Their density-of-states mass, with all bands and valleys, is 16.2 mₑ. At the edge's own wavevector, the next band of its spin lies 0.03 eV higher. Among the states within 0.1 eV of the edge, that vertical distance falls to zero.", "The gap of these bands, 1.70 eV, is well under HSE06's, 2.89, but HSE06 can overstate the gaps of such compounds, so either may be the nearer.", "The magnetic cell is twice as large as the crystal's primitive cell. That folds the bands, so the next band can be the same one, brought from another wavevector.", "A check of the slopes at some points suggests that the interpolation makes the electrons about 12% too heavy."]}, "run_times": {"this_property": ["r²SCAN+rVV10 single point with band energies, 8 runs (56 atoms, 36 k-points, spin-polarised): from 77 s (bands at 10 k-points) to 9.3 min (bands at 119 k-points) on 16 vCPUs (AMD EPYC), summing to 43 min.", "BoltzTraP2, band interpolation and Boltzmann transport (56 atoms, 64 bands, 106 irreducible k-points): 7 s on 4 vCPUs (Intel Xeon).", "Together these used 11 vCPU-hours."]}}